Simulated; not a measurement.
{"formula": "HgCd3Se4", "space_group": "P-43m", "property": "surface energy and band edges", "of": {"face": "(2 1 1)", "terminations": ["HgCdSe2, with Cd2Se2 at 1.24 Å beneath it as cut", "Cd2Se2, with HgCdSe2 at 1.24 Å beneath it as cut"]}, "method": {"name": "r²SCAN+rVV10 on a slab", "program": "dft"}, "notes": ["The cut breaks 5.5 Cd–Se (2.64 Å) and 3.3 Hg–Se (2.66 Å) bonds per nm², for the two new faces together.", "The slab's two sides differ, so its energy and stress are their means, and any pair of numbers is in the order of the terminations.", "The slab is bare and stoichiometric. A learned potential (PET-OMat) chose its cut.", "The values leave out spin–orbit coupling.", "The remaining notes are on the crystal's structure and ground state.", "Without spin–orbit coupling, a narrow gap in r²SCAN+rVV10 of a compound of Sb, Te, Hg or Tl can be too wide as well as too narrow.", "With spin–orbit coupling a gap in r²SCAN+rVV10 is usually too narrow, so it needn't be nearer the real one than the gap without."], "caution": "Some of these results are doubtful; see the notes after them.", "structure": {"cell": {"a": 6.112}, "sites": [["Hg", "1a", 0, 0, 0], ["Cd", "3c", 0, 0.5, 0.5], ["Se", "4e", 0.2516, 0.2516, 0.2516]], "relaxed_in": "r²SCAN+rVV10", "starting_structure": "a calculated one from the Alexandria database", "slab": {"atoms": 128, "thickness_A": 20.0, "surface_cell": {"a": 8.64, "b": 21.17, "gamma": 90.0}}}, "values": {"mean_surface_energy_J_per_m2": null, "ionisation_energy_eV": null, "electron_affinity_eV": null}, "ground_state": {"method": "r²SCAN+rVV10", "program": "dft", "energy_above_hull_meV_per_atom": 9, "magnetic_order": "none"}, "notes_on_the_results": {"notes": ["As cut, the slab seems to have an electric field inside, from a polar cut or from charge that passes between its sides, and it wasn't relaxed. Another termination of this face needn't have one. Such a field tilts a slab's levels, and makes its energy depend on its thickness. So its figures are unreliable, and none is given as a value."], "on_the_method": {"known_error": "None applies, since it gives no value."}}, "run_times": {"this_property": ["The learned potential PET-OMat, first guess at the structure, which DFT may not use (8 atoms): 12 s on 4 vCPUs (Intel Xeon).", "The learned potential PET-OMat, screening and relaxations of candidate slabs, 4 runs (at most 128 atoms): from 32 s (1 face) to 2.4 min (9 faces) on 16 vCPUs, summing to 5.6 min.", "r²SCAN+rVV10 single point, 12 runs: from 28 s (32 atoms, 25 k-points, cell with vacuum) to 7.6 min (128 atoms, 21 k-points, cell with vacuum) on 16 vCPUs (AMD EPYC), summing to 30 min.", "r²SCAN+rVV10 single point, 9 runs: from 10 s (8 atoms, 160 k-points) to 4.2 min (8 atoms, 1,092 k-points) on 4 vCPUs, summing to 12 min.", "r²SCAN+rVV10 relaxation in a fixed cell, 4 runs (cell with vacuum): from 44 s (24 atoms, 12 k-points, 4 steps) to 2.7 min (48 atoms, 8 k-points, 6 steps) on 16 vCPUs (AMD EPYC), summing to 5.6 min.", "r²SCAN+rVV10 relaxation in a fixed cell (24 atoms, 16 k-points, cell with vacuum, 5 steps): 5 s on one H100 GPU.", "r²SCAN+rVV10 single point with band energies, 2 runs (cell with vacuum): 47 s (32 atoms, 25 k-points, bands at 13 k-points) and 97 s (40 atoms, 20 k-points, bands at 16 k-points) on 16 vCPUs (AMD EPYC).", "r²SCAN+rVV10 single point with band energies (8 atoms, 5×5×5 k-mesh, bands at 1 k-point): 9 s on 4 vCPUs (AMD EPYC).", "HSE06 single point (8 atoms, 5×5×5 k-mesh): 29 s on 16 vCPUs (Intel Xeon).", "HSE06 single point, 2 runs (24 atoms, cell with vacuum): 9.8 min (6 k-points) and 10 min (9 k-points) on 16 vCPUs (AMD EPYC).", "Together these used 18 vCPU-hours and 5 s of an H100.", "These runs were for 5 cuts of its faces together."]}}